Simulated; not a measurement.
{"formula": "Cs3VF6", "space_group": "R-3m", "property": "magnetic ground state among collinear orders", "method": {"name": "r²SCAN+U (U = 1 eV on V)", "program": "dft", "known_error": "On oxides and halides with a U in our tests, it told rightly whether a magnet has a net moment or is an antiferromagnet in 158 of 184, missed measured ordered moments by 0.3 μB on average, and gave an order to 10 of 11 that really have none. Its competing phases and elements may have used any of our builds. Put on one zero, their energies agreed within 0.13 meV per atom in nine of ten, but about one magnetic run in fifty ended in another state."}, "notes": ["The moments are spins alone, and a site's is that within a sphere whose radius is about 0.4 of its atom's shortest bond.", "In our tests on five chlorides and bromides, the gap in r²SCAN with a U was up to 1.5 eV too narrow. We have tested no fluoride, whose gap may be several eV too narrow.", "With a U, an order of the d orbitals can distort a crystal far more than it really does."], "caution": "Some of these results are doubtful; see the notes after them.", "values": {"magnetic_order": "ferromagnetic", "kind_of_order_is_decided_in_this_method": false, "net_moment_μB_per_formula_unit": 2.0, "magnetisation_T": 0.11, "site_moments_μB": {"V": 1.54}, "list_of_orders": [{"order": "spins opposed in 2/3 of the V–V pairs at 6.37 Å and 1/3 at 7.25 Å", "energy_meV_per_magnetic_atom": -0.1}, {"order": "spins opposed in 2/3 of the V–V pairs at 6.37 Å and 2/3 at 7.25 Å", "energy_meV_per_magnetic_atom": 0.0}, {"order": "spins opposed in none of the V–V pairs at 6.37 Å and all at 7.25 Å", "energy_meV_per_magnetic_atom": 0.0}, {"order": "parallel spins", "energy_meV_per_magnetic_atom": 0}]}, "structure": {"cell": {"a": 6.373, "c": 18.734}, "sites": [["Cs", "3a", 0, 0, 0], ["Cs", "6c", 0, 0, 0.2272], ["V", "3b", 0, 0, 0.5], ["F", "18h", 0.1454, 0.8546, 0.5594]], "relaxed_in": "r²SCAN+U (U = 1 eV on V)", "starting_structure": "a calculated one from the Materials Project"}, "ground_state": {"method": "r²SCAN+U", "program": "dft", "energy_above_hull_meV_per_atom": 0}, "notes_on_the_results": {"notes": ["By their coarse meshes of k-points, the list's energies can be several meV off.", "The lowest orders that were compared lie within 1 meV per magnetic atom of each other, so in this method the crystal would order only below about 10 K, if at all, unless other pairs of spins couple more strongly.", "The crystal's relaxation moved far from the starting structure.", "The crystal's relaxation began in space group Fm-3m with 10 atoms in the primitive cell, and didn't keep that symmetry.", "The magnetic order is undecided, since the lowest states are too close to rank with confidence. One of them has opposed spins and no net moment, and the values are for another.", "No state is clearly lower than this one, of those found from eight collinear starts. The list's distances and energies, per V, are from rougher runs with fewer k-points, on the structure relaxed from parallel spins. With the full k-points, and relaxed only where that promised a gain, the best other state lies 0.1 meV per V lower. That is so slight that parallel spins are shown by convention. The list leaves out the state without moments, which lies at +2224.", "The electrons with a U may settle in several states, and this is the lowest that a search found in this cell. The orbitals with a U have less symmetry than the starting structure, and the atoms were free to follow. A run that starts from free atoms' orbitals, with high parallel spins, ends instead in a metal. That lies 58 meV per atom above the lowest state that a search of the orbitals finds, with both on a starting guess that a learned potential had relaxed and DFT hadn't."]}}